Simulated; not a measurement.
{"formula": "Si(NH3)2F4", "space_group": "P2_1/c", "property": "electric field gradients and quadrupole couplings", "method": {"name": "r²SCAN+rVV10", "program": "dft", "known_error": "In our tests on 74 crystals, 83 quadrupole couplings of various elements lay typically 10% from the measured ones, and within 25% four times in five, though small ones can be far off."}, "notes": ["The gradients are for atoms at rest. Vzz is the tensor's principal value of largest size. A coupling is the size of eQVzz/h, for the isotope's tabulated quadrupole moment Q (Stone, IAEA, INDC(NDS)-0833, 2021). A site's number counts its element's sites in the structure's order.", "Our tests had no ²H, and no ¹⁴N in a molecule. Where water or a CH₃, NH₃ or NH₄ group turns, a measured coupling is an average, and can be far smaller.", "The remaining notes are on the crystal's structure and ground state.", "In a crystal of molecules, the gap in r²SCAN+rVV10 was typically 35 to 45% narrower than by G₀W₀ in our tests."], "values": {"sites": {"Si": {"Vzz_1e21_V_per_m2": 0.7, "asymmetry": 0.76}, "N": {"Vzz_1e21_V_per_m2": -3.32, "asymmetry": 0.09, "Vzz_axis": "at 68° to the line to its nearest atom, an H", "isotope": "14N", "quadrupole_coupling_size_MHz": 1.64, "highest_NQR_line_MHz": 1.27}, "H1": {"Vzz_1e21_V_per_m2": 3.21, "asymmetry": 0.04, "isotope": "2H", "quadrupole_coupling_size_MHz": 0.222, "highest_NQR_line_MHz": 0.168}, "H2": {"Vzz_1e21_V_per_m2": 3.22, "asymmetry": 0.03, "isotope": "2H", "quadrupole_coupling_size_MHz": 0.223, "highest_NQR_line_MHz": 0.169}, "H3": {"Vzz_1e21_V_per_m2": 3.14, "asymmetry": 0.04, "isotope": "2H", "quadrupole_coupling_size_MHz": 0.217, "highest_NQR_line_MHz": 0.165}, "F1": {"Vzz_1e21_V_per_m2": 12.1, "asymmetry": 0.05}, "F2": {"Vzz_1e21_V_per_m2": 11.3, "asymmetry": 0.09}}}, "structure": {"cell": {"a": 4.963, "b": 7.276, "c": 6.227, "beta": 97.62}, "sites": [["Si", "2a", 0, 0, 0], ["N", "4e", 0.2415, 0.0401, 0.2579], ["H", "4e", 0.2071, 0.5577, 0.8688], ["H", "4e", 0.2175, 0.1673, 0.3216], ["H", "4e", 0.4382, 0.0265, 0.2281], ["F", "4e", 0.1152, 0.7173, 0.4976], ["F", "4e", 0.2422, 0.0691, 0.8502]], "relaxed_in": "r²SCAN+rVV10", "starting_structure": "a calculated one from the Materials Project"}, "ground_state": {"method": "r²SCAN+rVV10", "program": "dft", "energy_above_hull_meV_per_atom": 0, "magnetic_order": "none"}, "notes_on_the_results": {"notes": ["Among the atoms of N, Vzz lies along 2 different directions.", "By Löwdin's projections, N's p orbital along the axis of Vzz holds 1.56 electrons, and the two across it 1.38 each on average. These counts move charge from anions to cations, so they compare only between sites with like neighbours, and to about 0.03 electron. In our tests an imbalance of under 0.2 electron followed the gradient poorly."]}, "run_times": {"this_property": ["r²SCAN+rVV10 single point with electric field gradients (26 atoms, 168 k-points): 8 s on 16 vCPUs (AMD EPYC).", "r²SCAN+rVV10 single point (26 atoms, 168 k-points): 10 s on 16 vCPUs (AMD EPYC).", "Together these used 4.8 vCPU-minutes."]}}